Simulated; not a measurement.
{"formula": "Rb4IrO6", "space_group": "R-3c", "property": "Mössbauer parameters", "of": {"nucleus": "193Ir"}, "method": {"name": "r²SCAN", "program": "dft", "known_error": "These runs use the DFT code's usual PAW data, as the ground state did."}, "notes": ["The hyperfine field rests on the calculated magnetic order, leaves out its orbital and dipolar parts, which can be as large, and isn't given as a value. It has hardly been tested at this nucleus, and may be several times off.", "Spin–orbit coupling is left out, which can move the gradients at and beside Ir. In our tests it moved some heavy elements' by next to nothing, and Bi's in Bi₂Se₃ by over half.", "The gradients are those of the magnetic state, whose order, uneven filling of the orbitals or slight distortion can give a site a gradient or an asymmetry that the structure's symmetry forbids.", "The gradient at Ir depends on how its open d shell is filled, which spin–orbit coupling, left out here, can change. In our tests on four salts of Fe with nearly degenerate d orbitals, the splittings were mostly 1.6 to 3 times too large.", "The remaining notes are on the crystal's structure and ground state.", "Without a U, r²SCAN can turn an insulating oxide or halide with moments into a metal.", "The magnetic orders were compared without spin–orbit coupling, which is strong on Ir, and can change which is lowest.", "r²SCAN can give a metal moments that are too large, or that the real one lacks, and can choose the wrong order."], "caution": "The crystal's structure or ground state is in some doubt; see the notes after the results.", "values": {"sites": {"Ir": {"isomer_shift_mm_per_s": 2.24, "quadrupole_splitting_mm_per_s": 3.52, "Vzz_1e21_V_per_m2": 22.7, "asymmetry": 0.16, "Vzz_axis": "towards a neighbouring O", "contact_hyperfine_field_T": null}}}, "structure": {"cell": {"a": 10.463, "c": 13.44}, "sites": [["Rb", "6a", 0, 0, 0.25], ["Rb", "18e", 0.3574, 0, 0.25], ["Ir", "6b", 0, 0, 0], ["O", "36f", 0.0146, 0.1535, 0.4188]], "relaxed_in": "r²SCAN", "starting_structure": "a calculated one from the Alexandria database"}, "ground_state": {"method": "r²SCAN", "program": "dft", "energy_above_hull_meV_per_atom": 22, "magnetic_order": "ferromagnetic", "kind_of_order_is_decided_in_this_method": false}, "notes_on_the_results": {"notes": ["The parameters are for atoms at rest. Velocities are for the γ ray of 73 keV. The splitting has the sign of eQVzz, for the ground level's tabulated quadrupole moment Q of +751 mb (Stone, IAEA, INDC(NDS)-0833, 2021).", "At Ir the calculation gives a contact hyperfine field of −26.6 T, counted as positive along the crystal's net spin moment.", "By Löwdin's projections in the DFT code, Ir's d orbitals hold 6.41 electrons, and dxy + dx²−y² − (dxz + dyz)/2 − dz² is +0.27, with z along the axis of Vzz. These counts move charge from anions to cations, so they compare only between sites with like neighbours, and to about 0.03 electron. A positive imbalance makes Vzz more positive, but uneven p orbitals, which aren't counted, often outweigh it.", "The isomer shift is against Ir metal, from the density at the nucleus by a straight line that is fitted to the measured shifts of 7 sites. So few sites make the known error itself unsure, and five of them are complex ions, which we calculated in salts of our own choice.", "The remaining notes are on the crystal's structure and ground state.", "The magnetic order is undecided, since the lowest states are too close to rank with confidence.", "A distortion to a lower symmetry strains the crystal by up to 0.5% and shifts atoms by up to 0.04 Å, which is averaged out in the structure that is given.", "The ground state's Fermi level lies about 0.2 eV above a gap of about 0.3 eV, with 2 electrons between them for every 22 atoms.", "We don't give the band gap with spin–orbit coupling, which is in doubt."]}, "run_times": {"this_property": ["r²SCAN single point with electric field gradients (22 atoms, 432 k-points, spin-polarised): 2.4 min on 16 vCPUs (Intel Xeon).", "r²SCAN single point with electric field gradients on a coarser k-mesh as a check (22 atoms, 240 k-points, spin-polarised): 3.0 min on 16 vCPUs (Intel Xeon).", "r²SCAN single point (22 atoms, 240 k-points, spin-polarised): 3.4 min on 16 vCPUs (Intel Xeon).", "Together these used 2.3 vCPU-hours."]}}